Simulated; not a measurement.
{"formula": "SrLaAu2", "space_group": "P4/mmm", "property": "optical response and colour of a metal", "method": {"name": "r²SCAN", "program": "dft", "known_error": "In our tests on 21 metals, its reflectance near 633 nm missed the measured one by 4 percentage points in the median, but by 19 to 28 in copper, TiN and AuAl₂, and in an earlier test by 38 in VN."}, "notes": ["The spectrum is that of independent particles, without local fields or spin–orbit coupling. The free electrons' damping isn't calculated, but taken as 0.1 eV. The transitions between bands are smeared by 0.1 eV, and their lifetimes, which would smooth peaks and dips, are left out.", "A reflectance is a flat surface's at normal incidence, and the colour is that of its mirror reflection in daylight. They and ε are means over polarisations. The film is free-standing and has that mean ε, and the sunlight is AM1.5G. The sphere is far smaller than the wavelength, and a value for a range is a mean over photon energy. The dip is the lowest clear local minimum from 390 to 750 nm, and its place is only rough.", "r²SCAN puts the filled d bands of Au too high, so any transitions from them begin too low, in a true metal by some tenths of an eV. r²SCAN misplaces the f levels of La, so the transitions from or to them are unreliable.", "The lowest plasmon is taken as the first energy at which ε₁ rises through zero with an ε₂ under 2, or under 5 if that zero is sharp. The strongest peak of energy loss can lie far higher."], "values": {"unscreened_plasma_energy_of_free_electrons_eV": 4.83, "least_unscreened_plasma_energy_over_polarisations_eV": 4.46, "polarisation_of_plasmon_and_onset": "across c", "lowest_plasmon_eV": 2.8, "interband_onset_eV": null, "width_of_clear_window_above_plasmon_eV": 0.0, "reflectance_percent": {"450 nm": 24, "550 nm": 63, "633 nm": 63, "650 nm": 61}, "permittivity_at_633_nm": {"ε1": -8.0, "ε2": 11}, "dip_in_reflectance": {"wavelength_nm": 430, "reflectance_percent": 18}, "interband_ε2": {"0.5 eV": 36, "0.75 eV": 42, "1 eV": 27, "1.25 eV": 17, "1.5 eV": 11, "2 eV": 10, "3 eV": 3.5, "5 eV": 6.8}, "plasmonic_quality_−ε1/ε2_at_633_nm": 0.7, "colour_CIELAB": {"L*": 83, "a*": -10, "b*": 36, "C*": 38}, "sunlight_absorbed_by_an_opaque_piece_percent": 38, "daylight_through_a_10_nm_film_percent": 51, "width_of_hyperbolic_range_eV": 0.0, "absorption_of_a_small_sphere_in_water_um2_per_um3": {"400 to 700 nm": 37, "700 to 1350 nm": 7.1}, "mean_interband_ε2_from_800_to_2500_nm": 26}, "structure": {"cell": {"a": 3.797, "c": 7.633}, "sites": [["Sr", "1a", 0, 0, 0], ["La", "1b", 0, 0, 0.5], ["Au", "2h", 0.5, 0.5, 0.2749]], "relaxed_in": "r²SCAN", "starting_structure": "a calculated one from the Alexandria database"}, "ground_state": {"method": "r²SCAN", "program": "dft", "energy_above_hull_meV_per_atom": 39, "magnetic_order": "none"}, "notes_on_the_results": {"notes": ["The free electrons' plasma energy is 4.83 eV (5.0 across c and 4.5 along c). The plasmon is given for light polarised across c, where the crystal conducts best. With the transitions between bands, the lowest plasmon lies at 2.80 eV, where that polarisation's ε₁ rises through zero and ε₂, with the free electrons' part, is 2.9. With such a loss a zero counts only if its width is under a fifth of its energy, and this one's width is 0.54 eV. By axis, the lowest plasmons are: 2.80 eV across c and 2.68 eV along c.", "Up to 8 eV, the mean ε₂ of the transitions between bands has local peaks of 8.6 at 3.5 eV, 7.1 at 4.8 eV and 6.2 at 6.4 eV. For light polarised across c, the ε₂ of the transitions between bands is already over 1 at 0.3 eV, the lowest energy that is looked at, so no onset is given. It is over 1 at the plasmon, so no clear window, in which it would stay under 1, opens there.", "At 633 nm, depending on the polarisation, it reflects 66% across c and 57% along c, a contrast of 9 points.", "Between 0.5 and 5 eV, a small sphere of it in water absorbs with its most prominent peak at 2.54 eV, where its cross-section for each volume is 74 μm² per μm³ and ε is −3.1 + 3.4i for the polarisation that absorbs most. The sphere's plasmon needs ε₁ near −3.5 and a small ε₂.", "From 4.96 eV to 5.40 eV, ε₁ is negative for one polarisation and positive for another, and that is the widest of several such stretches. But to count as hyperbolic it has to be larger in size than ε₂ in both, and no such range is 0.05 eV wide. Within that stretch it comes nearest at 5.20 eV, where ε is 0.45 + 5.9i across c and −0.70 + 6.6i along c.", "The remaining notes are on the crystal's structure and ground state.", "Another structure of this formula, one from Alexandria in space group Amm2, lies 16 meV per atom below the crystal."]}, "run_times": {"this_property": ["r²SCAN single point with independent-particle optics (4 atoms, 512 k-points, 79 bands, k·p interpolation between the k-points): 38 s on 4 vCPUs (AMD EPYC)."]}}